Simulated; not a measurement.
{"formula": "Mg2In6Sn", "space_group": "P-1", "property": "optical response and colour of a metal", "method": {"name": "r²SCAN", "program": "dft", "known_error": "In our tests on 21 metals, its reflectance near 633 nm missed the measured one by 4 percentage points in the median, but by 19 to 28 in copper, TiN and AuAl₂, and in an earlier test by 38 in VN."}, "notes": ["The spectrum is that of independent particles, without local fields or spin–orbit coupling. The free electrons' damping isn't calculated, but taken as 0.1 eV. The transitions between bands are smeared by 0.1 eV, and their lifetimes, which would smooth peaks and dips, are left out.", "A reflectance is a flat surface's at normal incidence, and the colour is that of its mirror reflection in daylight. They and ε are means over polarisations. The film is free-standing and has that mean ε, and the sunlight is AM1.5G. The sphere is far smaller than the wavelength, and a value for a range is a mean over photon energy.", "The lowest plasmon is taken as the first energy at which ε₁ rises through zero with an ε₂ under 2, or under 5 if that zero is sharp. The strongest peak of energy loss can lie far higher. Over 8 eV ε₁ often grazes zero, so the plasmon can be many eV wide, and another zero could have counted. Its energy hasn't been tested against measurement."], "structure": {"cell": {"a": 4.689, "b": 7.23, "c": 7.065, "alpha": 97.6, "beta": 101.63, "gamma": 100.44}, "sites": [["Mg", "2i", 0.3199, 0.6722, 0.0031], ["In", "2i", 0.1022, 0.2985, 0.6824], ["In", "2i", 0.2961, 0.402, 0.3024], ["In", "2i", 0.3722, 0.9346, 0.6701], ["Sn", "1a", 0, 0, 0]], "relaxed_in": "r²SCAN", "starting_structure": "a calculated one from the Alexandria database"}, "values": {"unscreened_plasma_energy_of_free_electrons_eV": 6.45, "least_unscreened_plasma_energy_over_polarisations_eV": 5.89, "polarisation_of_plasmon_and_onset": "in the direction in which the crystal conducts best", "lowest_plasmon_eV": 11.47, "interband_onset_eV": null, "reflectance_percent": {"450 nm": 84, "550 nm": 83, "633 nm": 84, "650 nm": 84}, "permittivity_at_633_nm": {"ε1": -34, "ε2": 22}, "interband_ε2": {"0.5 eV": 184, "0.75 eV": 113, "1 eV": 78, "1.25 eV": 56, "1.5 eV": 43, "2 eV": 20, "3 eV": 7.4, "5 eV": 1.5}, "plasmonic_quality_−ε1/ε2_at_633_nm": 1.6, "colour_CIELAB": {"L*": 93, "a*": 0, "b*": 0, "C*": 0}, "sunlight_absorbed_by_an_opaque_piece_percent": 16, "daylight_through_a_10_nm_film_percent": 14, "width_of_hyperbolic_range_eV": 0.0, "absorption_of_a_small_sphere_in_water_um2_per_um3": {"400 to 700 nm": 5.9, "700 to 1350 nm": 1.5}, "mean_interband_ε2_from_800_to_2500_nm": 87}, "ground_state": {"method": "r²SCAN", "program": "dft", "energy_above_hull_meV_per_atom": 53, "magnetic_order": "none"}, "notes_on_the_results": {"notes": ["The free electrons' plasma energy is 6.45 eV (7.2 at 52° from b, 6.1 at 39° from a and 5.9 at 8° from c). The plasmon is given for light polarised in the direction in which the crystal conducts best. With the transitions between bands, the lowest plasmon lies at 11.47 eV, where that polarisation's ε₁ rises through zero and ε₂, with the free electrons' part, is 0.13.", "For light polarised in the direction in which the crystal conducts best, the ε₂ of the transitions between bands is already over 1 at 0.3 eV, the lowest energy that is looked at, so no onset is given. A clear window, in which it stays under 1 just above the plasmon, is looked for only where the plasmon lies under 5 eV.", "At 633 nm, depending on the polarisation, the reflectance runs from 83 to 87%, a contrast of 4 points.", "The absorption of a small sphere of it in water has no strong, clear peak between 0.5 and 5 eV, but rises to 96 μm² per μm³ by 5 eV. The sphere's plasmon needs ε₁ near −3.5 and a small ε₂."]}, "run_times": {"this_property": ["r²SCAN single point with independent-particle optics (9 atoms, 288 k-points, 144-point k-mesh for the optics, 121 bands, k·p interpolation between the k-points): 58 s on 16 vCPUs (AMD EPYC)."]}}